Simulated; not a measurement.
{"formula": "La7Ir3", "space_group": "P6_3mc", "property": "Bader charges", "method": {"name": "r²SCAN, with Bader's analysis of the density", "program": "our DFT code", "known_error": "In our tests on over 100 crystals, our DFT code's and VASP's mean charges of an element differed by 0.01 e in the median, and by about 0.3 e at most, in perchlorates, where our DFT code's match a calculation with all the electrons."}, "notes": ["Sites are numbered by element in the order of the structure's list, and are given only where an element's atoms differ by 0.05 e or more.", "A Bader charge is not an oxidation state: in a salt it's usually smaller, and in an alloy it also counts how the atoms share the space.", "Our own script averages the atoms' charges, and gives any maximum of the density on a bond between two like atoms of a non-metal or metalloid to those atoms.", "Electrons between the atoms, as in an electride, count as an atom's unless the density has a maximum there.", "The values leave out spin–orbit coupling."], "structure": {"cell": {"a": 10.156, "c": 6.619}, "sites": [["La", "2b", "1/3", "2/3", 0], ["La", "6c", 0.1257, 0.8743, 0.246], ["La", "6c", 0.463, 0.537, 0.5488], ["Ir", "6c", 0.187, 0.813, 0.7822]], "relaxed_in": "r²SCAN", "starting_structure": "a calculated one from the Materials Project"}, "values": {"mean_charges_e": {"La": 0.9, "Ir": -2.1}, "charges_of_unlike_sites_e": {"La1": 0.9, "La2": 1.0, "La3": 0.8}, "mean_basin_volumes_Å3": {"La": 28.2, "Ir": 32.6}}, "ground_state": {"method": "r²SCAN", "program": "our DFT code", "energy_above_hull_meV_per_atom": 0, "magnetic_order": "none"}, "run_times": {"this_property": ["Our DFT code, r²SCAN single point with Bader charges (20 atoms, 200 k-points): 27 s on 16 vCPUs (AMD EPYC)."]}}